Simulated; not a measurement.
{"formula": "Ba2Se3", "space_group": "Cmc2_1", "property": "spin–orbit splittings at the band edges", "method": {"name": "r²SCAN with spin–orbit coupling", "program": "dft", "known_error": "In our tests on 11 semiconductors with no atom heavier than tellurium, r²SCAN's split-off energies were typically 5% under the measured ones (in Carrier and Wei, arXiv:cond-mat/0403409), while its gaps are usually too narrow, and its spin splittings have had only one test against measurement (Sakano et al., arXiv:1205.3005)."}, "notes": ["The bands, and so the gap, were made self-consistent with spin–orbit coupling, with no atom moved.", "Coordinates of k are in the reciprocal axes of the conventional cell.", "The remaining notes are on the crystal's structure and ground state.", "The gap in r²SCAN+rVV10 is typically 20 to 30% too narrow, by our tests."], "caution": "The crystal's structure or ground state is in some doubt; see the notes after the results.", "values": {"r²SCAN_gap_without_the_coupling_eV": 1.65, "r²SCAN_gap_with_the_coupling_eV": 1.64, "valence_top_at": "zone-boundary point k = (0.5, 0.5, 0)", "conduction_bottom_at": "zone-boundary point k = (0.5, 0.5, 0)", "valence_spin_splitting_meV": 0, "valence_spin_splitting_coefficient_α_eV_Å": 0.1, "conduction_spin_splitting_meV": 1, "conduction_spin_splitting_coefficient_α_eV_Å": 0.13}, "structure": {"cell": {"a": 8.543, "b": 9.035, "c": 8.46}, "sites": [["Ba", "8b", 0.2421, 0.1344, 0], ["Se", "4a", 0, 0.098, 0.3135], ["Se", "4a", 0, 0.2827, 0.7545], ["Se", "4a", 0, 0.4439, 0.227]], "relaxed_in": "r²SCAN+rVV10", "starting_structure": "a calculated one from the Alexandria database"}, "ground_state": {"method": "r²SCAN+rVV10", "program": "dft", "energy_above_hull_meV_per_atom": 85, "magnetic_order": "none"}, "notes_on_the_results": {"notes": ["Without the coupling, neither edge is a threefold level that lies clear of the other bands, so no split-off energy is given.", "Spins at the valence edge: the band's two branches lie within 1 meV of each other. Near the zone-boundary point k = (0.5, 0.5, 0) they part by 2αk, with a linear coefficient α of 0.10 eV Å roughly along [1 −3 0] and next to nothing across it. The spins keep mostly to one axis, roughly along [2 1 0]. Their component along it makes up 97% of their squared length, with each direction of k weighted by its splitting squared. The points that are equivalent to it, or nearly, have other axes, and over them all the share is 72%. Rashba's pattern makes up 31% of the spins' squared length, with the same weights.", "Spins at the conduction edge: the band's two branches lie 1.2 meV apart. The edge lies 0.035 Å⁻¹ from the zone-boundary point k = (0.5, 0.5, 0), where time reversal makes them meet, and under 1 meV lower than the band there. Near that point they part by 2αk, with a linear coefficient α of 0.13 eV Å along [0 1 0] and next to nothing across it. The edge was found in a direction in which α is under 0.05 eV Å. The spins keep mostly to one axis, roughly along [3 1 0]. Their component along it makes up 100% of their squared length, with each direction of k weighted by its splitting squared. The points that are equivalent to it, or nearly, have other axes, and over them all the share is 94%. Rashba's pattern makes up 44% of the spins' squared length, with the same weights.", "The remaining notes are on the crystal's structure and ground state.", "Another structure of this formula, one from Alexandria in space group P-1, lies 15 meV per atom below the crystal."]}, "run_times": {"this_property": ["r²SCAN single point, 2 runs (10 atoms): 14 s (32 k-points) and 19 s (108 k-points) on 4 vCPUs.", "r²SCAN single point with band energies, 2 runs (10 atoms, 32 k-points): 22 s (bands at 15 k-points) and 28 s (bands at 59 k-points) on 4 vCPUs.", "r²SCAN+SOC single point with band energies (10 atoms, 32 k-points, with a search for the band edges over many further k-points): 60 s on 16 vCPUs (Intel Xeon).", "Together these used 22 vCPU-minutes."]}}